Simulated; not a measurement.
{"material": "YNi₃ on Ge(001)", "family": "metallic compounds on silicon and germanium", "design": {"semiconductor": "Ge", "face": "(001)", "contact": "YNi3"}, "name": "YNi₃ on Ge(001)", "semiconductor": "Ge", "semiconductor_face": "(001)", "contact": "YNi3", "contact_structure": "relaxed from COD 2310248", "contact_space_group": "R-3m", "spin": "none, so any magnetic order is left out", "terminating_element": null, "segregated_element": null, "method": "Periodic cells of alternating semiconductor and contact, each with two interfaces and its own orientation of the contact, which takes the strain. The learned potential PET-MAD chose each cell's endings and arrangement. Our DFT code then relaxed all but the semiconductor's middle in r²SCAN (PAW, 480 eV). A barrier joins r²SCAN's Fermi level to the bulk's HSE06 band edges through the electrostatic potential in that middle, with spin–orbit coupling in the valence edge. It and the interface energy are means of the cell's two interfaces. The interface energy is against the bulk semiconductor and the strained contact, whose strain energy is the learned potential's, at the chemical potentials given, which are in the middle of any range that is left free, and against the pure element for any added atoms. That with no reservoir has each cell at the potentials that favour it least, of those that the two crystals allow. A relaxation has settled once its forces are under 0.12 eV/Å and the next step promises under 0.03 eV, or once they are under 0.35 eV/Å and two steps have gained under 0.03 eV.", "check_against_measurements": {"summary": "This method failed its comparison with measurements on such contacts. Against published barriers of 12 compound contacts on Si and Ge, half of them sputtered nitrides and most with one reading, it was 0.30 eV off (root mean square). The difference between two contacts was 0.36 eV off, which is worse than the 0.26 eV of predicting none, and had the right sign in only 7 of 18 pairs that differ by 0.2 eV or more. Three of the nitrides, including the worst miss, had an amorphous layer at the interface, which the calculation lacks, but it fails without them too. SiGe and interface energies are unchecked. So these values are this method's, and aren't known to be a real contact's.", "properties": {}}, "known_limit": "In the comparison with measurements, six of the seven contacts on Ge whose electron barriers were calculated under 0.35 eV measure 0.49 to 0.60 eV. So a low calculated electron barrier on Ge, or a high one for holes, is probably not a real contact's.", "notes": ["every interface is clean and at 0 K; the search lets the outer 3 to 4 Å of each crystal mix, which for a reactive metal can take up most or all of the contact, as that may be only 11 Å thick", "the search is short and can miss the lowest arrangement, and the barriers have no image lowering or band bending", "the k-mesh is shifted to leave out the zone's centre, so states at a band's very edge aren't sampled; a negative barrier means that the Fermi level lies in the band, and its size is rough", "VASP supplied the band edges' small steps from the k-mesh to the true extrema, and the spin–orbit shift"], "caution": "Some of these results are doubtful; see the notes after them.", "electron_barrier_eV": 0.14, "hole_barrier_eV": 0.51, "hse06_band_gap_eV": 0.65, "interface_energy_J_per_m2": -0.95, "interface_energy_with_no_reservoir_J_per_m2": -0.27, "values_are": "means over the cells", "cells_without_a_result": 0, "barrier_standard_error_eV": 0.16, "barrier_standard_error_is": "from the difference between a cell's two interfaces", "chemical_potentials_against_the_elements_eV": {"Ge": 0.0, "Y": -0.72, "Ni": -0.24}, "cells": [{"contact_face": "(0001)", "contact_strains_percent": [-2.3, -6.0], "area_angstrom2": 96.6, "formula": "Ge109Ni95Y43", "electron_barrier_eV": 0.14, "hole_barrier_eV": 0.51, "interface_energy_J_per_m2": -0.95, "rough_electron_barriers_at_the_semiconductors_upper_and_lower_faces_from_the_field_in_its_middle_eV": [-0.02, 0.3], "k_mesh": [4, 2, 1], "largest_force_eV_per_angstrom": 0.077, "relaxation_settled": true, "thickest_mixed_layer_angstrom": 3.6, "contact_atoms": 138, "contact_atoms_over_3.6_angstrom_from_the_semiconductors": 87, "structure_from_the_learned_potential": {"lattice_angstrom": [[-8.027, 0.0, 0.0], [-4.013, -12.04, 0.0], [-0.075, -1.647, 46.069]], "species": ["Ni", "Ni", "Ni", "Ni", "Ni", "Ni", "Ni", "Ni", "Ni", "Ni", "Ni", "Ni", "Ni", "Ni", "Ni", "Y", "Y", "Y", "Y", "Ge", "Ge", "Ge", "Ni", "Ni", "Ge", "Ni", "Y", "Ni", "Ni", "Ge", "Ge", "Ge", "Ge", "Y", "Y", "Y", "Y", "Y", "Y", "Ge", "Ge", "Ge", "Ge", "Ge", "Ge", "Ge", "Ge", "Ge", "Ge", "Ge", "Ge", "Ge", "Ge", "Ge", "Ge", "Ge", "Ge", "Ge", "Ge", "Ge", "Ge", "Ge", "Ge", "Ge", "Ge", "Ge", "Ge", "Ge", "Ge", "Ge", "Ge", "Ge", "Ge", "Ge", "Ge", "Ge", "Ge", "Ge", "Ge", "Ge", "Ge", "Ge", "Ge", "Ge", "Ge", "Ge", "Ge", "Ge", "Ge", "Ge", "Ge", "Ge", "Ge", "Ge", "Ge", "Ge", "Ge", "Ge", "Ge", "Ge", "Ge", "Ge", "Ge", "Ge", "Ge", "Ge", "Ge", "Ge", "Ge", "Ge", "Ge", "Ge", "Ge", "Ge", "Ge", "Ge", "Ge", "Ge", "Ge", "Ge", "Ge", "Ge", "Ge", "Ge", "Ge", "Ge", "Ge", "Ge", "Ge", "Ge", "Ge", "Ge", "Ge", "Ge", "Y", "Y", "Y", "Y", "Y", "Y", "Ge", "Ge", "Ge", "Ni", "Ni", "Y", "Ni", "Ni", "Ge", "Ge", "Ge", "Ni", "Y", "Y", "Y", "Y", "Y", "Ni", "Ni", "Ni", "Ni", "Ni", "Ni", "Ni", "Ni", "Ni", "Ni", "Ni", "Ni", "Ni", "Ni", "Ni", "Ni", "Ni", "Ni", "Ni", "Ni", "Y", "Y", "Y", "Y", "Y", "Ni", "Ni", "Ni", "Ni", "Ni", "Ni", "Ni", "Ni", "Ni", "Ni", "Ni", "Ni", "Ni", "Ni", "Ni", "Ni", "Ni", "Ni", "Ni", "Ni", "Y", "Y", "Y", "Y", "Y", "Ni", "Ni", "Ni", "Ni", "Ni", "Y", "Y", "Y", "Y", "Y", "Ni", "Ni", "Ni", "Ni", "Ni", "Ni", "Ni", "Ni", "Ni", "Ni", "Ni", "Ni", "Ni", "Ni", "Ni", "Ni", "Ni", "Ni", "Ni", "Ni", "Y", "Y", "Y", "Y", "Y", "Ni", "Ni", "Ni", "Ni", "Ni"], "cartesian_positions_angstrom": [[-6.722, -7.637, -17.729], [-8.715, -1.687, -17.57], [-8.725, -11.25, -17.306], [-10.659, -10.038, -17.411], [-2.691, -0.48, -17.449], [-10.734, -7.584, -17.458], [-6.717, -2.816, -17.581], [-8.735, -6.389, -17.5], [-2.742, -2.818, -17.456], [-6.657, -0.459, -17.69], [-4.722, -8.872, -17.37], [-6.763, -5.197, -17.62], [-6.649, -10.084, -17.418], [-2.763, -5.251, -17.396], [-4.742, -4.027, -17.506], [-8.36, -8.53, -15.853], [-5.239, -6.526, -15.839], [-8.686, -4.02, -15.989], [-12.333, -11.703, -15.882], [-3.193, 0.638, -15.424], [-3.511, -3.984, -15.362], [-11.285, -8.696, -15.478], [-10.267, -6.357, -15.068], [-9.877, -10.588, -14.822], [-7.973, -6.128, -14.12], [-6.013, -3.958, -15.519], [-5.106, -1.51, -15.643], [-2.129, -1.729, -15.195], [-5.737, -9.507, -15.02], [-7.876, -1.988, -14.018], [-3.981, -10.176, -13.486], [-7.984, -10.155, -13.374], [-3.952, -6.074, -13.413], [-9.999, -8.161, -12.615], [-6.02, -8.13, -12.569], [-1.938, -4.098, -12.699], [-1.986, -0.092, -12.635], [-10.127, -12.049, -12.307], [-6.058, -4.152, -12.775], [-4.046, -2.096, -11.809], [-8.025, -6.231, -11.468], [-8.04, -2.185, -11.411], [-3.938, -6.351, -11.052], [-4.034, -10.042, -11.008], [-6.468, -9.986, -10.138], [-9.596, -9.974, -10.116], [-2.153, -2.016, -10.058], [-5.921, -2.047, -10.023], [-9.888, -6.03, -9.825], [-6.086, -6.052, -9.878], [-6.07, -11.973, -8.648], [-9.986, -11.981, -8.631], [-2.002, -3.95, -8.518], [-6.023, -3.988, -8.52], [-6.054, -8.124, -8.503], [-9.947, -8.114, -8.482], [-4.022, -12.004, -7.22], [-8.021, -12.06, -7.132], [-3.998, -8.059, -7.135], [-8.027, -3.958, -7.085], [-4.013, -4.024, -7.093], [-7.998, -8.032, -7.017], [-8.027, -5.988, -5.669], [-8.026, -1.936, -5.7], [-4.011, -6.051, -5.693], [-4.014, -2.008, -5.681], [-8.024, -10.066, -5.667], [-4.012, -10.049, -5.701], [-6.02, -10.033, -4.257], [-6.02, -6.02, -4.257], [-10.033, -10.033, -4.257], [-2.007, -6.02, -4.257], [-2.007, -2.007, -4.257], [-6.02, -2.007, -4.257], [-6.02, -8.027, -2.838], [-6.02, -4.013, -2.838], [-10.033, -8.027, -2.838], [-2.007, -4.013, -2.838], [-2.007, 0.0, -2.838], [-6.02, 0.0, -2.838], [-4.013, -12.04, -1.419], [-4.013, -8.027, -1.419], [-8.027, -12.04, -1.419], [-8.027, -8.027, -1.419], [-8.027, -4.013, -1.419], [-4.013, -4.013, -1.419], [-4.013, -10.033, 0.0], [-4.013, -6.02, 0.0], [-8.027, -10.033, 0.0], [-8.027, -6.02, 0.0], [-8.027, -2.007, 0.0], [-4.013, -2.007, 0.0], [-6.02, -2.007, 1.419], [-10.033, -10.033, 1.419], [-2.007, -2.007, 1.419], [-6.02, -10.033, 1.419], [-6.02, -6.02, 1.419], [-2.007, -6.02, 1.419], [-6.02, 0.0, 2.838], [-10.033, -8.027, 2.838], [-2.007, 0.0, 2.838], [-6.02, -8.027, 2.838], [-6.02, -4.013, 2.838], [-2.007, -4.013, 2.838], [-4.013, -4.013, 4.257], [-8.027, -12.04, 4.257], [-8.027, -4.013, 4.257], [-4.013, -12.04, 4.257], [-4.013, -8.027, 4.257], [-8.027, -8.027, 4.257], [-4.016, -2.011, 5.68], [-8.042, -10.045, 5.674], [-8.04, -1.993, 5.673], [-4.011, -10.04, 5.698], [-4.005, -6.018, 5.722], [-8.035, -6.015, 5.689], [-6.034, -1.941, 7.085], [-2.011, -2.018, 7.111], [-6.043, -10.112, 7.109], [-10.024, -10.064, 7.126], [-6.042, -6.001, 7.143], [-10.01, -6.009, 7.156], [-6.112, -8.1, 8.5], [-6.156, -3.889, 8.548], [-9.897, -8.062, 8.543], [-1.916, -3.979, 8.599], [-2.11, -0.077, 8.62], [-9.982, -12.042, 8.628], [-3.977, -8.233, 9.859], [-4.022, -3.749, 9.883], [-8.024, -0.259, 9.968], [-8.033, -8.126, 10.219], [-4.086, -0.11, 10.253], [-8.076, -3.877, 10.304], [-5.995, -5.962, 10.579], [-5.963, -10.147, 10.928], [-10.026, -6.036, 11.021], [-10.057, -10.07, 11.436], [-2.075, -1.996, 11.54], [-6.043, -2.107, 11.562], [-4.28, -7.659, 12.283], [-4.014, -4.333, 12.287], [-4.042, -11.915, 12.411], [-7.867, -4.838, 12.463], [-7.944, -11.739, 12.505], [-7.442, -7.81, 13.148], [-4.861, -2.976, 14.031], [-0.874, -1.397, 14.038], [-8.74, -10.208, 14.097], [-7.355, -3.212, 14.142], [-3.287, -1.21, 14.174], [-4.949, -8.199, 14.341], [-2.103, -4.008, 14.495], [-5.723, -5.563, 14.553], [-5.77, -10.71, 14.548], [-10.339, -7.841, 14.651], [-6.226, -0.557, 14.654], [-8.08, -9.221, 16.13], [-8.103, -6.857, 16.18], [-6.063, -3.262, 16.213], [-8.056, -11.656, 16.174], [-2.041, -0.904, 16.208], [-10.116, -10.401, 16.209], [-8.046, -4.528, 16.247], [-4.082, -2.07, 16.234], [-8.104, -2.111, 16.246], [-6.125, -8.044, 16.275], [-4.104, -9.286, 16.326], [-4.06, -4.473, 16.347], [-4.096, -6.882, 16.362], [-4.063, -11.712, 16.39], [-2.074, -5.734, 16.433], [-7.453, -8.082, 18.248], [-3.427, -5.671, 18.346], [-7.38, -3.263, 18.26], [-3.376, -0.866, 18.224], [-11.386, -10.473, 18.286], [-6.092, -10.505, 18.155], [-10.11, -8.075, 18.214], [-6.089, -5.671, 18.182], [-2.062, -3.285, 18.158], [-6.068, -0.845, 18.173], [-8.727, -5.687, 18.307], [-4.776, -3.242, 18.289], [-0.759, -0.914, 18.289], [-8.769, -10.454, 18.215], [-4.8, -8.096, 18.32], [-8.098, -6.887, 20.288], [-4.085, -4.461, 20.296], [-8.092, -2.068, 20.269], [-8.094, -11.693, 20.221], [-4.086, -9.297, 20.283], [-8.1, -9.29, 20.249], [-4.09, -6.886, 20.302], [-8.092, -4.465, 20.274], [-4.081, -2.049, 20.254], [-4.08, -11.698, 20.261], [-6.102, -8.09, 20.305], [-2.07, -5.675, 20.322], [-6.085, -3.26, 20.309], [-2.075, -0.856, 20.291], [-10.092, -10.495, 20.297], [-6.101, -10.501, 21.672], [-10.107, -8.098, 21.691], [-6.095, -5.675, 21.688], [-2.081, -3.254, 21.676], [-6.086, -0.855, 21.676], [-7.444, -8.1, 22.418], [-3.43, -5.676, 22.421], [-7.438, -3.256, 22.413], [-3.426, -0.854, 22.412], [-11.449, -10.498, 22.421], [-8.801, -5.674, 23.123], [-4.769, -3.258, 23.155], [-0.758, -0.853, 23.152], [-8.787, -10.501, 23.164], [-4.779, -8.098, 23.148], [-8.815, -8.088, 24.5], [-4.784, -5.679, 24.517], [-8.807, -3.263, 24.497], [-4.774, -0.855, 24.546], [-4.777, -10.498, 24.54], [-6.788, -9.298, 24.588], [-2.783, -6.882, 24.564], [-6.788, -4.471, 24.514], [-2.776, -2.054, 24.586], [-10.796, -11.686, 24.592], [-6.794, -6.882, 24.528], [-2.781, -4.475, 24.569], [-6.78, -2.054, 24.575], [-6.785, -11.71, 24.582], [-10.807, -9.295, 24.6], [-6.043, -10.596, 26.558], [-10.139, -8.058, 26.574], [-6.102, -5.661, 26.499], [-2.107, -3.269, 26.55], [-6.031, -0.783, 26.573], [-0.739, -0.892, 26.659], [-8.784, -10.468, 26.666], [-4.799, -8.099, 26.643], [-8.837, -5.666, 26.59], [-4.772, -3.259, 26.677], [-7.544, -8.025, 26.501], [-3.478, -5.694, 26.58], [-7.495, -3.319, 26.49], [-3.469, -0.853, 26.637], [-11.496, -10.503, 26.631]]}, "structure_relaxed_in_r2scan": {"lattice_angstrom": [[-8.027, 0.0, 0.0], [-4.013, -12.04, 0.0], [-0.081, -1.652, 46.097]], "species": ["Ni", "Ni", "Ni", "Ni", "Ni", "Ni", "Ni", "Ni", "Ni", "Ni", "Ni", "Ni", "Ni", "Ni", "Ni", "Y", "Y", "Y", "Y", "Ge", "Ge", "Ge", "Ni", "Ni", "Ge", "Ni", "Y", "Ni", "Ni", "Ge", "Ge", "Ge", "Ge", "Y", "Y", "Y", "Y", "Y", "Y", "Ge", "Ge", "Ge", "Ge", "Ge", "Ge", "Ge", "Ge", "Ge", "Ge", "Ge", "Ge", "Ge", "Ge", "Ge", "Ge", "Ge", "Ge", "Ge", "Ge", "Ge", "Ge", "Ge", "Ge", "Ge", "Ge", "Ge", "Ge", "Ge", "Ge", "Ge", "Ge", "Ge", "Ge", "Ge", "Ge", "Ge", "Ge", "Ge", "Ge", "Ge", "Ge", "Ge", "Ge", "Ge", "Ge", "Ge", "Ge", "Ge", "Ge", "Ge", "Ge", "Ge", "Ge", "Ge", "Ge", "Ge", "Ge", "Ge", "Ge", "Ge", "Ge", "Ge", "Ge", "Ge", "Ge", "Ge", "Ge", "Ge", "Ge", "Ge", "Ge", "Ge", "Ge", "Ge", "Ge", "Ge", "Ge", "Ge", "Ge", "Ge", "Ge", "Ge", "Ge", "Ge", "Ge", "Ge", "Ge", "Ge", "Ge", "Ge", "Ge", "Ge", "Ge", "Ge", "Y", "Y", "Y", "Y", "Y", "Y", "Ge", "Ge", "Ge", "Ni", "Ni", "Y", "Ni", "Ni", "Ge", "Ge", "Ge", "Ni", "Y", "Y", "Y", "Y", "Y", "Ni", "Ni", "Ni", "Ni", "Ni", "Ni", "Ni", "Ni", "Ni", "Ni", "Ni", "Ni", "Ni", "Ni", "Ni", "Ni", "Ni", "Ni", "Ni", "Ni", "Y", "Y", "Y", "Y", "Y", "Ni", "Ni", "Ni", "Ni", "Ni", "Ni", "Ni", "Ni", "Ni", "Ni", "Ni", "Ni", "Ni", "Ni", "Ni", "Ni", "Ni", "Ni", "Ni", "Ni", "Y", "Y", "Y", "Y", "Y", "Ni", "Ni", "Ni", "Ni", "Ni", "Y", "Y", "Y", "Y", "Y", "Ni", "Ni", "Ni", "Ni", "Ni", "Ni", "Ni", "Ni", "Ni", "Ni", "Ni", "Ni", "Ni", "Ni", "Ni", "Ni", "Ni", "Ni", "Ni", "Ni", "Y", "Y", "Y", "Y", "Y", "Ni", "Ni", "Ni", "Ni", "Ni"], "cartesian_positions_angstrom": [[-6.718, -7.638, -17.742], [-8.708, -1.688, -17.595], [-8.72, -11.253, -17.301], [-10.64, -10.019, -17.418], [-2.681, -0.48, -17.468], [-10.732, -7.575, -17.47], [-6.707, -2.808, -17.596], [-8.728, -6.382, -17.53], [-2.74, -2.816, -17.474], [-6.651, -0.445, -17.711], [-4.72, -8.861, -17.37], [-6.75, -5.194, -17.625], [-6.631, -10.089, -17.428], [-2.758, -5.239, -17.413], [-4.739, -4.017, -17.513], [-8.374, -8.526, -15.876], [-5.26, -6.514, -15.807], [-8.668, -4.01, -15.994], [-12.322, -11.696, -15.903], [-3.17, 0.641, -15.45], [-3.5, -3.972, -15.375], [-11.304, -8.691, -15.488], [-10.297, -6.331, -15.056], [-9.937, -10.542, -14.747], [-8.003, -6.122, -14.089], [-5.986, -3.929, -15.505], [-5.116, -1.482, -15.633], [-2.126, -1.732, -15.176], [-5.746, -9.524, -14.971], [-7.899, -1.959, -13.978], [-4.02, -10.217, -13.448], [-8.009, -10.162, -13.402], [-3.972, -6.066, -13.374], [-10.025, -8.187, -12.677], [-6.051, -8.153, -12.568], [-1.953, -4.093, -12.708], [-2.047, -0.082, -12.644], [-10.111, -12.006, -12.217], [-6.078, -4.159, -12.777], [-4.064, -2.136, -11.702], [-8.055, -6.285, -11.455], [-8.044, -2.208, -11.418], [-3.941, -6.57, -11.022], [-4.04, -10.007, -10.961], [-6.58, -9.996, -10.103], [-9.432, -9.944, -10.09], [-2.142, -1.995, -10.027], [-5.941, -2.038, -9.987], [-9.914, -6.036, -9.813], [-6.092, -6.054, -9.895], [-6.067, -11.955, -8.625], [-9.988, -11.945, -8.626], [-2.013, -3.953, -8.512], [-6.032, -4.002, -8.514], [-6.077, -8.117, -8.507], [-9.933, -8.108, -8.467], [-4.014, -12.006, -7.219], [-8.024, -12.065, -7.127], [-4.005, -8.058, -7.153], [-8.034, -3.972, -7.084], [-4.019, -4.023, -7.093], [-7.998, -8.028, -7.005], [-8.027, -5.994, -5.663], [-8.022, -1.947, -5.708], [-4.011, -6.053, -5.703], [-4.017, -2.006, -5.681], [-8.024, -10.069, -5.662], [-4.015, -10.046, -5.705], [-6.02, -10.033, -4.257], [-6.02, -6.02, -4.257], [-10.033, -10.033, -4.257], [-2.007, -6.02, -4.257], [-2.007, -2.007, -4.257], [-6.02, -2.007, -4.257], [-6.02, -8.027, -2.838], [-6.02, -4.013, -2.838], [-10.033, -8.027, -2.838], [-2.007, -4.013, -2.838], [-2.007, 0.0, -2.838], [-6.02, 0.0, -2.838], [-4.013, -12.04, -1.419], [-4.013, -8.027, -1.419], [-8.027, -12.04, -1.419], [-8.027, -8.027, -1.419], [-8.027, -4.013, -1.419], [-4.013, -4.013, -1.419], [-4.013, -10.033, 0.0], [-4.013, -6.02, 0.0], [-8.027, -10.033, 0.0], [-8.027, -6.02, 0.0], [-8.027, -2.007, 0.0], [-4.013, -2.007, 0.0], [-6.02, -2.007, 1.419], [-10.033, -10.033, 1.419], [-2.007, -2.007, 1.419], [-6.02, -10.033, 1.419], [-6.02, -6.02, 1.419], [-2.007, -6.02, 1.419], [-6.02, 0.0, 2.838], [-10.033, -8.027, 2.838], [-2.007, 0.0, 2.838], [-6.02, -8.027, 2.838], [-6.02, -4.013, 2.838], [-2.007, -4.013, 2.838], [-4.013, -4.013, 4.257], [-8.027, -12.04, 4.257], [-8.027, -4.013, 4.257], [-4.013, -12.04, 4.257], [-4.013, -8.027, 4.257], [-8.027, -8.027, 4.257], [-4.027, -2.01, 5.674], [-8.053, -10.041, 5.669], [-8.043, -1.989, 5.676], [-4.011, -10.037, 5.692], [-4.018, -6.02, 5.717], [-8.038, -6.018, 5.693], [-6.036, -1.92, 7.088], [-2.029, -1.996, 7.098], [-6.048, -10.092, 7.084], [-10.034, -10.046, 7.125], [-6.043, -5.996, 7.138], [-10.027, -6.012, 7.14], [-6.137, -8.097, 8.488], [-6.171, -3.886, 8.533], [-9.92, -8.051, 8.56], [-1.942, -3.97, 8.568], [-2.158, -0.053, 8.61], [-10.011, -12.022, 8.638], [-4.012, -8.321, 9.867], [-4.036, -3.74, 9.902], [-8.071, -0.34, 9.96], [-8.035, -8.133, 10.244], [-4.118, -0.153, 10.25], [-8.103, -3.825, 10.26], [-6.017, -5.97, 10.592], [-6.007, -10.143, 11.0], [-10.026, -6.039, 11.007], [-10.052, -10.048, 11.462], [-2.109, -1.988, 11.546], [-6.07, -2.126, 11.579], [-4.275, -7.642, 12.259], [-4.004, -4.359, 12.277], [-4.021, -11.905, 12.38], [-7.841, -4.736, 12.387], [-7.942, -11.766, 12.5], [-7.514, -7.73, 13.189], [-4.802, -2.986, 14.011], [-0.829, -1.427, 13.976], [-8.7, -10.211, 14.072], [-7.308, -3.208, 14.146], [-3.242, -1.237, 14.182], [-4.984, -8.199, 14.3], [-2.023, -4.077, 14.442], [-5.732, -5.554, 14.536], [-5.745, -10.726, 14.535], [-10.364, -7.9, 14.639], [-6.2, -0.55, 14.639], [-8.06, -9.222, 16.1], [-8.082, -6.86, 16.147], [-6.034, -3.248, 16.2], [-8.029, -11.661, 16.14], [-2.009, -0.924, 16.198], [-10.101, -10.403, 16.203], [-8.027, -4.527, 16.245], [-4.061, -2.071, 16.239], [-8.074, -2.106, 16.238], [-6.116, -8.056, 16.264], [-4.111, -9.29, 16.316], [-4.031, -4.472, 16.32], [-4.102, -6.882, 16.332], [-4.037, -11.713, 16.404], [-2.06, -5.747, 16.411], [-7.435, -8.094, 18.236], [-3.419, -5.676, 18.334], [-7.357, -3.247, 18.261], [-3.352, -0.87, 18.217], [-11.371, -10.464, 18.294], [-6.086, -10.51, 18.139], [-10.104, -8.078, 18.193], [-6.082, -5.666, 18.156], [-2.048, -3.292, 18.134], [-6.052, -0.842, 18.167], [-8.717, -5.696, 18.297], [-4.773, -3.245, 18.284], [-0.764, -0.931, 18.29], [-8.763, -10.451, 18.21], [-4.807, -8.096, 18.321], [-8.095, -6.892, 20.272], [-4.075, -4.461, 20.284], [-8.081, -2.069, 20.268], [-8.087, -11.694, 20.207], [-4.084, -9.294, 20.28], [-8.092, -9.287, 20.236], [-4.081, -6.886, 20.295], [-8.084, -4.468, 20.255], [-4.071, -2.053, 20.242], [-4.075, -11.7, 20.254], [-6.094, -8.089, 20.317], [-2.059, -5.677, 20.317], [-6.075, -3.263, 20.314], [-2.066, -0.857, 20.294], [-10.081, -10.496, 20.3], [-6.1, -10.505, 21.666], [-10.105, -8.098, 21.682], [-6.092, -5.674, 21.676], [-2.076, -3.256, 21.668], [-6.083, -0.854, 21.67], [-7.443, -8.102, 22.422], [-3.427, -5.678, 22.417], [-7.433, -3.257, 22.414], [-3.426, -0.855, 22.411], [-11.449, -10.5, 22.423], [-8.795, -5.676, 23.132], [-4.762, -3.258, 23.17], [-0.756, -0.856, 23.166], [-8.785, -10.499, 23.176], [-4.772, -8.101, 23.165], [-8.817, -8.089, 24.503], [-4.781, -5.68, 24.518], [-8.804, -3.266, 24.496], [-4.772, -0.859, 24.551], [-4.776, -10.498, 24.547], [-6.785, -9.299, 24.607], [-2.78, -6.878, 24.573], [-6.784, -4.475, 24.524], [-2.771, -2.054, 24.599], [-10.795, -11.692, 24.603], [-6.79, -6.885, 24.538], [-2.776, -4.48, 24.574], [-6.776, -2.054, 24.586], [-6.785, -11.707, 24.594], [-10.802, -9.299, 24.617], [-6.038, -10.607, 26.57], [-10.142, -8.055, 26.579], [-6.086, -5.662, 26.505], [-2.101, -3.263, 26.551], [-6.026, -0.774, 26.585], [-0.74, -0.889, 26.674], [-8.786, -10.47, 26.673], [-4.798, -8.098, 26.676], [-8.839, -5.664, 26.608], [-4.765, -3.26, 26.697], [-7.554, -8.023, 26.508], [-3.488, -5.699, 26.584], [-7.494, -3.32, 26.492], [-3.471, -0.849, 26.646], [-11.5, -10.505, 26.642]]}}], "notes_on_the_results": {"notes": ["at electron barriers under 0.28 eV the Fermi level is inside r²SCAN's own conduction band, whose electrons may hold the barrier up", "in its cell the two crystals have mixed, so the interface isn't abrupt: the barrier there is that of the mixed layer found, and not of the contact's own crystal and face, and the interface energy includes the heat of that reaction, as far as this thin cell and short search let it go", "the search could add or remove atoms at the chemical potentials given, as if from a reservoir, and the interface energy includes what that gained; had the two crystals been their only source, with pure elements left over, the same cells would give −0.27 J/m², or less if those elements reacted in turn"]}, "run_times": ["structure search with the learned potential PET-MAD (247 atoms): 1,870 s on 16 vCPUs (AMD EPYC).", "r²SCAN relaxation in our DFT code (247 atoms): 317 s on 60 vCPUs (AMD EPYC).", "r²SCAN single point in our DFT code (247 atoms): 1,942 s on 60 vCPUs (Intel Xeon)."]}